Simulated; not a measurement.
{"property": "core-level binding energies and their shifts (XPS)", "surface": "bare Cu(111)", "species": "APTES ((3-aminopropyl)triethoxysilane), adsorbed whole. Its N is bonded to 1 Cu of the surface.", "structure_from": "r²SCAN+rVV10 in our DFT code relaxed it, after a search with a learned potential. It's the lowest structure found in which the adsorbate stays whole, and its reactions, which may lead lower, weren't searched for. In that functional it lies at -1.86 eV from the clean slab and the free adsorbate.", "series": ["Core levels after adsorption of APTES on the close-packed faces of bare metals, changing the metal", "Core levels after adsorption of APTES on the metals, nitrides and oxides that meet in selective deposition, changing the surface"], "slab": "The slab was cut from the bulk crystal, with 4 atomic layers. The lowest 2 are held at the bulk's places. Its pattern was then repeated in a wider cell. Here its cell has 108 Cu, N, 9 C, Si, 3 O and 23 H in all, on 1.48 nm², which makes 0.67 of the added species per nm².", "definition": "A binding energy is the energy that takes one electron out of that atom's core shell, with the other electrons relaxed and the nuclei held, as in the main line of an X-ray photoelectron spectrum (XPS). It counts from the Fermi level. For a shift from a gas, the clean face's work function is added. A shift is this line less the other, so that a positive one is a higher binding energy. Its initial-state part is the change in the depth of the shell's Kohn–Sham level without a hole, and its final-state part is the rest, which is negative where the hole is better screened. Satellites, multiplets and vibrations are left out.", "method": "Plane-wave PAW DFT in VASP 6.6.1, in r²SCAN, RPBE and PBEsol, all on that one structure, with a cutoff of 450 eV, real-space projectors, Gaussian smearing of 0.15 eV, a shifted 3×3 mesh, and the Coulomb kernel cut off across the vacuum. The PAW files are Cu, N_GW, C, Si_GW, O and H. Each energy is the difference of two self-consistent total energies, with and without the hole (ΔSCF). The hole is spherical and has no spin, and the rest of the core is frozen. The runs have no spin. The electron goes to the Fermi level. Our own classical correction, for a charge and its mirror image with the calculated dipole, takes out the repulsion of the hole's periodic images. Charges are Bader's, from critic2, and count the hole's own. They're only a rough guide to a shift, since a hole makes its atom's basin swell, and the border between two atoms of one element moves easily. So a species' gain of Bader electrons overstates what the hole draws from the slab, most of all where its atom is bonded to the surface. A bond here is a distance within about 0.4 Å of the sum of two covalent radii.", "scale": "The calculation gives only differences, so each functional is made to match one measured line of each element, which no shift depends on: Si 2p3/2 at 107.1 eV in SiH4 gas (our estimate from the 107.3 eV that Ozaki et al., 2016 give for Si 2p, which we take for the doublet's centre); N 1s at 405.52 eV in NH3 gas (as given by Jana and Herbert, 2023); O 1s at 539.9 eV in H2O gas (as given by Ozaki et al., 2016); C 1s at 290.84 eV in CH4 gas (as given by Wang and Chong, 2025); Cu 2p3/2 at 932.7 eV from the Fermi level in copper (as given by the X-Ray Data Booklet).", "known_errors": "Our lab check was on faces of metals, clean and with atoms or small molecules. r²SCAN missed 19 measured shifts of the substrate's own top atoms by 0.07 eV on average, or 20% of their mean size (RPBE by 0.06 eV and PBEsol by 0.06 eV), and by 0.1 at most, and had the right sign in 15 of the 15 of 0.2 eV or more. It missed 34 binding energies by 0.20 eV on average, or 0.05% (RPBE by 0.26 eV and PBEsol by 0.27 eV), and by 0.7 at most. In a change of those from one species or surface to another it missed by 0.29 eV, or 23% of the changes' mean size. That met our own marks. It had no case like this one, with such a species on this sort of substrate, so these values' errors may be larger. On the molecules by which we chose the PAW files, r²SCAN's shifts differed on average from those of all-electron PySCF, whose whole core relaxes, by 0.18 eV for Si (7%; 6 molecules; 0.11 eV in the final-state part alone), 0.04 eV for N (1%; 8 molecules; 0.02 eV in the final-state part alone), 0.03 eV for O (2%; 8 molecules; 0.05 eV in the final-state part alone), 0.05 eV for C (1%; 10 molecules; 0.03 eV in the final-state part alone) and 0.09 eV for Cu (16%; 3 molecules; 0.10 eV in the final-state part alone). In tests on Al, Cu or Ru, a line moved by 0.02 eV on average and 0.07 at most with the holes twice as far apart, at the same coverage (6 holes, in PBEsol); by 0.01 eV on average and 0.02 at most with a finer k-mesh (6 holes, in PBEsol); by 0.04 eV on average and 0.14 at most with a cutoff of 600 eV and exact projectors (6 holes, in r²SCAN). At the top of a tall species the holes' distance moved one by 0.11 eV. No thicker slab of a metal was tested. No shift of a surface species from a free molecule was checked against measurements, and such a one also has the error of the face's vacuum level. The lines are for this coverage, and include the field of the species in the other cells. In three PBEsol tests outside metals, a quarter of the coverage moved a line by 0.14 to 0.37 eV, or 14 to 27% of the species' change to the vacuum level. A line also depends on its structure: bonds 0.02 Å shorter moved one molecule's Hf 4f by 0.22 eV.", "substrate": {"about": "Its own lines are of a hole in a supercell of 64 atoms of the bulk crystal, at the slab's calculated lattice. The scales' crystals have lattices of their own, so even a pure metal's line can differ a little from the one that sets its scale.", "binding_energy_eV": {"Cu 2p3/2": {"r²SCAN": 932.8, "RPBE": 932.81, "PBEsol": 932.81}}, "clean_face's_work_function_eV": {"r²SCAN": 4.85, "RPBE": 4.61, "PBEsol": 4.92}, "work_function_with_the_species_in_r²SCAN_eV": 3.85}, "lines": [{"line": "Si 2p3/2", "atom": "Si1", "which_is": "Si in APTES, bonded to 3 O and C", "atoms_like_it_with_itself": 1, "bond_lengths_ang": {"O": [1.63, 1.63, 1.65], "C": [1.85]}, "height_over_the_clean_face's_outermost_heavy_atom_ang": 4.1, "doubt": "With a hole in every cell the work function is under 2 eV, so the species probably draws too many electrons. In one such test, putting the holes twice as far apart cut those by 30%, and the line by 0.11 eV.", "binding_energy_eV": {"r²SCAN": 101.94, "RPBE": 101.87, "PBEsol": 101.7}, "shifts": [{"from": "free APTES's Si bonded to 3 O and C", "eV": {"r²SCAN": -0.05, "RPBE": -0.2, "PBEsol": -0.11}, "initial-state_part_in_r²SCAN_eV": 1.29, "final-state_part_in_r²SCAN_eV": -1.34}], "in_r²SCAN": {"bader_charge_without_and_with_the_hole_e": [3.1, 2.94], "species'_gain_of_bader_electrons_with_the_hole": 0.28, "correction_for_the_hole's_images_already_included_eV": -0.17}}, {"line": "N 1s", "atom": "N2", "which_is": "N in APTES, bonded to 2 H and C, and to Cu of the surface", "atoms_like_it_with_itself": 1, "bond_lengths_ang": {"H": [1.02, 1.02], "C": [1.48], "surface Cu": [2.1]}, "height_over_the_clean_face's_outermost_heavy_atom_ang": 2.3, "binding_energy_eV": {"r²SCAN": 399.72, "RPBE": 399.73, "PBEsol": 399.7}, "shifts": [{"from": "free APTES's N bonded to 2 H and C", "eV": {"r²SCAN": 0.01, "RPBE": -0.17, "PBEsol": 0.01}, "initial-state_part_in_r²SCAN_eV": 2.76, "final-state_part_in_r²SCAN_eV": -2.75}], "in_r²SCAN": {"bader_charge_without_and_with_the_hole_e": [-1.19, -1.28], "species'_gain_of_bader_electrons_with_the_hole": 0.43, "correction_for_the_hole's_images_already_included_eV": -0.02}}, {"line": "O 1s", "atom": "O3", "which_is": "O in APTES, bonded to C and Si", "atoms_like_it_with_itself": 3, "bond_lengths_ang": {"C": [1.43], "Si": [1.63]}, "height_over_the_clean_face's_outermost_heavy_atom_ang": 4.4, "doubt": "With a hole in every cell the work function is under 2 eV, so the species probably draws too many electrons. In one such test, putting the holes twice as far apart cut those by 30%, and the line by 0.11 eV.", "binding_energy_eV": {"r²SCAN": 532.26, "RPBE": 532.23, "PBEsol": 532.22}, "shifts": [{"from": "free APTES's O bonded to C and Si", "eV": {"r²SCAN": -0.2, "RPBE": -0.35, "PBEsol": -0.26}, "initial-state_part_in_r²SCAN_eV": 1.21, "final-state_part_in_r²SCAN_eV": -1.41}], "in_r²SCAN": {"bader_charge_without_and_with_the_hole_e": [-1.4, -0.8], "species'_gain_of_bader_electrons_with_the_hole": 0.28, "range_of_the_like_atoms'_initial-state_shifts_from_this_one_eV": [-0.01, 0.14], "correction_for_the_hole's_images_already_included_eV": -0.17}}, {"line": "C 1s", "atom": "C4", "which_is": "C in APTES, bonded to 2 H, N and C", "atoms_like_it_with_itself": 1, "bond_lengths_ang": {"H": [1.1, 1.1], "N": [1.48], "C": [1.51]}, "height_over_the_clean_face's_outermost_heavy_atom_ang": 3.0, "binding_energy_eV": {"r²SCAN": 285.83, "RPBE": 285.82, "PBEsol": 285.74}, "shifts": [{"from": "free APTES's C bonded to 2 H, N and C", "eV": {"r²SCAN": -0.26, "RPBE": -0.44, "PBEsol": -0.31}, "initial-state_part_in_r²SCAN_eV": 1.79, "final-state_part_in_r²SCAN_eV": -2.05}], "in_r²SCAN": {"bader_charge_without_and_with_the_hole_e": [0.29, -0.76], "species'_gain_of_bader_electrons_with_the_hole": 0.38, "correction_for_the_hole's_images_already_included_eV": -0.04}}, {"line": "C 1s", "atom": "C5", "which_is": "C in APTES, bonded to 2 H, O and C", "atoms_like_it_with_itself": 3, "bond_lengths_ang": {"H": [1.1, 1.1], "O": [1.43], "C": [1.51]}, "height_over_the_clean_face's_outermost_heavy_atom_ang": 3.2, "binding_energy_eV": {"r²SCAN": 286.22, "RPBE": 286.18, "PBEsol": 286.07}, "shifts": [{"from": "free APTES's C bonded to 2 H, O and C", "eV": {"r²SCAN": -0.81, "RPBE": -0.98, "PBEsol": -0.87}, "initial-state_part_in_r²SCAN_eV": 1.16, "final-state_part_in_r²SCAN_eV": -1.97}], "in_r²SCAN": {"bader_charge_without_and_with_the_hole_e": [0.52, -0.57], "species'_gain_of_bader_electrons_with_the_hole": 0.31, "range_of_the_like_atoms'_initial-state_shifts_from_this_one_eV": [-0.09, 0.01], "correction_for_the_hole's_images_already_included_eV": -0.08}}, {"line": "C 1s", "atom": "C6", "which_is": "C in APTES, bonded to 2 H, C and Si", "atoms_like_it_with_itself": 1, "bond_lengths_ang": {"H": [1.1, 1.1], "C": [1.53], "Si": [1.85]}, "height_over_the_clean_face's_outermost_heavy_atom_ang": 3.6, "binding_energy_eV": {"r²SCAN": 284.39, "RPBE": 284.44, "PBEsol": 284.37}, "shifts": [{"from": "free APTES's C bonded to 2 H, C and Si", "eV": {"r²SCAN": -0.22, "RPBE": -0.37, "PBEsol": -0.28}, "initial-state_part_in_r²SCAN_eV": 1.36, "final-state_part_in_r²SCAN_eV": -1.58}], "in_r²SCAN": {"bader_charge_without_and_with_the_hole_e": [-0.7, -1.39], "species'_gain_of_bader_electrons_with_the_hole": 0.31, "correction_for_the_hole's_images_already_included_eV": -0.1}}, {"line": "C 1s", "atom": "C7", "which_is": "C in APTES, bonded to 2 H and 2 C", "atoms_like_it_with_itself": 1, "bond_lengths_ang": {"H": [1.1, 1.1], "C": [1.51, 1.53]}, "height_over_the_clean_face's_outermost_heavy_atom_ang": 3.2, "binding_energy_eV": {"r²SCAN": 284.93, "RPBE": 284.95, "PBEsol": 284.86}, "shifts": [{"from": "free APTES's C bonded to 2 H and 2 C", "eV": {"r²SCAN": -0.41, "RPBE": -0.58, "PBEsol": -0.47}, "initial-state_part_in_r²SCAN_eV": 1.55, "final-state_part_in_r²SCAN_eV": -1.96}], "in_r²SCAN": {"bader_charge_without_and_with_the_hole_e": [0.03, -1.06], "species'_gain_of_bader_electrons_with_the_hole": 0.34, "correction_for_the_hole's_images_already_included_eV": -0.06}}, {"line": "C 1s", "atom": "C8", "which_is": "C in APTES, bonded to 3 H and C", "atoms_like_it_with_itself": 3, "bond_lengths_ang": {"H": [1.09, 1.09, 1.1], "C": [1.51]}, "height_over_the_clean_face's_outermost_heavy_atom_ang": 3.5, "binding_energy_eV": {"r²SCAN": 284.7, "RPBE": 284.74, "PBEsol": 284.58}, "shifts": [{"from": "free APTES's C bonded to 3 H and C", "eV": {"r²SCAN": -0.78, "RPBE": -0.94, "PBEsol": -0.84}, "initial-state_part_in_r²SCAN_eV": 1.03, "final-state_part_in_r²SCAN_eV": -1.81}], "in_r²SCAN": {"bader_charge_without_and_with_the_hole_e": [0.02, -1.12], "species'_gain_of_bader_electrons_with_the_hole": 0.28, "range_of_the_like_atoms'_initial-state_shifts_from_this_one_eV": [-0.01, 0.1], "correction_for_the_hole's_images_already_included_eV": -0.09}}, {"line": "Cu 2p3/2", "atom": "Cu9", "which_is": "surface Cu bonded to 9 Cu, and to N of the species", "atoms_like_it_with_itself": 1, "bond_lengths_ang": {"Cu": "2.54 to 2.61", "species N": [2.1]}, "height_over_the_clean_face's_outermost_heavy_atom_ang": 0.2, "binding_energy_eV": {"r²SCAN": 932.52, "RPBE": 932.53, "PBEsol": 932.53}, "shifts": [{"from": "the substrate's own line", "eV": {"r²SCAN": -0.28, "RPBE": -0.28, "PBEsol": -0.28}, "initial-state_part_in_r²SCAN_eV": -0.21, "final-state_part_in_r²SCAN_eV": -0.07}], "in_r²SCAN": {"bader_charge_without_and_with_the_hole_e": [0.17, 0.67], "correction_for_the_hole's_images_already_included_eV": 0.0}}], "agreement_of_the_functionals": {"shifts_whose_sign_they_agree_on": 7, "shifts_whose_sign_they_disagree_on": 0, "other_shifts_within_0.1_eV_of_zero_in_one_or_more": 2, "their_mean_span": "0.15 eV, or 43% of the shifts' mean size"}, "clean_face's_top_atoms'_binding_energies_in_r²SCAN_eV": ["Cu bonded to 9 Cu, 0.0 Å deep: 932.48", "Cu bonded to 12 Cu, 2.0 Å deep: 932.77"], "structure": {"about": "In Å, with z along the outward normal. The atoms with lines are numbered, and the rest of the species and the slab's nearest atoms follow.", "cell_ang": [[13.081, 0.0, 0.0], [-6.541, 11.329, 0.0], [0.0, 0.0, 25.0]], "atoms": ["Si1 0.00 0.00 0.00", "N2 0.61 -4.92 -1.81", "O3 -1.07 1.20 0.30", "C4 -0.32 -4.03 -1.08", "C5 2.24 1.16 -0.90", "C6 -0.77 -1.60 -0.51", "C7 0.27 -2.65 -0.91", "C8 -1.09 3.43 -0.62", "Cu9 0.69 -4.76 -3.90", "O 0.77 -0.26 1.41", "C 1.06 0.71 2.41", "C 0.31 0.37 3.68", "O 1.05 0.43 -1.20", "C 3.40 0.24 -0.62", "C -1.66 2.03 -0.69", "H 1.55 -4.82 -1.44", "H 0.35 -5.90 -1.67", "H -1.25 -3.98 -1.66", "H -0.57 -4.45 -0.10", "H 1.09 -2.69 -0.18", "H 0.74 -2.34 -1.86", "H -1.37 -1.96 0.33", "H -1.47 -1.45 -1.35", "H 2.14 0.71 2.58", "H 0.77 1.71 2.07", "H 0.58 -0.63 4.03", "H -0.77 0.41 3.51", "H 0.56 1.08 4.47", "H 2.07 1.85 -0.07", "H 2.46 1.79 -1.79", "H 3.55 -0.45 -1.46", "H 3.22 -0.36 0.28", "H 4.32 0.81 -0.49", "H -1.51 1.61 -1.70", "H -2.74 2.04 -0.52", "H -1.21 3.84 0.38", "H -1.59 4.08 -1.34", "H -0.02 3.42 -0.87", "Cu 0.69 -2.23 -4.10", "Cu -3.67 -9.78 -4.10", "Cu 5.04 -9.80 -4.08", "Cu -1.53 -3.50 -4.11", "Cu 2.89 -3.49 -4.09", "Cu 2.89 -6.04 -4.10", "Cu -1.53 -6.03 -4.11", "Cu 0.69 -7.31 -4.11", "Cu 2.12 -4.76 -6.08", "Cu -0.03 -3.52 -6.08", "Cu -0.03 -6.00 -6.08", "Cu 5.05 -7.28 -4.08", "Cu 2.88 -0.98 -4.09", "Cu -1.51 -0.98 -4.09", "Cu 0.68 0.28 -4.02", "Cu -5.86 -8.53 -4.09", "Cu 5.05 0.28 -4.08", "Cu -3.68 -7.28 -4.08", "Cu 2.86 -8.54 -4.08", "Cu -3.68 0.27 -4.08", "Cu 5.05 -2.24 -4.07", "Cu -3.69 -4.76 -4.07"]}, "run_times": ["the ground state of a slab in VASP, in PBEsol and then RPBE and then r²SCAN (145 atoms): 8,913 s on 16 vCPUs (Intel Xeon).", "a core hole of a slab in VASP, in PBEsol and then RPBE and then r²SCAN, 9 runs (145 atoms): 4,414 to 18,588 s each on 16 vCPUs (AMD EPYC, Intel Xeon)."]}